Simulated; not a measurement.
{"formula": "Mg2NiPdAs2", "space_group": "Ibam", "property": "electric field gradients and quadrupole couplings", "method": {"name": "r²SCAN", "program": "our DFT code", "known_error": "In our tests on 74 crystals, 83 quadrupole couplings of various elements lay typically 10% from the measured ones, and within 25% four times in five, though small ones can be far off."}, "notes": ["The gradients are for atoms at rest. Vzz is the tensor's principal value of largest size. A coupling is the size of eQVzz/h, for the isotope's tabulated quadrupole moment Q (Stone, IAEA, INDC(NDS)-0833, 2021).", "The gradient at Ni is less sure than the known error says. In our repeats of gradients over 0.3 × 10²¹ V/m² that passed our other checks, our DFT code's and VASP's sizes differed by over a quarter at 17 of 48 sites of Ni and 12 of 44 of Ir, against 4% of all others."], "caution": "Some of these results are doubtful; see the notes after them.", "values": {"sites": {"Mg": {"Vzz_1e21_V_per_m2": -1.07, "asymmetry": 0.05, "isotope": "25Mg", "quadrupole_coupling_size_MHz": 5.14, "highest_NQR_line_MHz": 1.54}, "Ni": {"Vzz_1e21_V_per_m2": -3.33, "asymmetry": 0.86, "isotope": "61Ni", "quadrupole_coupling_size_MHz": 13.0, "highest_NQR_line_MHz": 7.28}, "Pd": {"Vzz_1e21_V_per_m2": null}, "As": {"Vzz_1e21_V_per_m2": -8.19, "asymmetry": 0.01, "Vzz_axis": "towards a neighbouring Mg", "isotope": "75As", "quadrupole_coupling_size_MHz": 61.6, "highest_NQR_line_MHz": 30.8}}}, "structure": {"cell": {"a": 5.756, "b": 12.09, "c": 5.729}, "sites": [["Mg", "8j", 0.2378, 0.3444, 0], ["Ni", "4a", 0, 0, 0.25], ["Pd", "4b", 0.5, 0, 0.25], ["As", "8j", 0.2176, 0.1239, 0]], "relaxed_in": "r²SCAN", "starting_structure": "a calculated one from the Alexandria database"}, "ground_state": {"method": "r²SCAN", "program": "our DFT code", "energy_above_hull_meV_per_atom": 58, "magnetic_order": "none"}, "notes_on_the_results": {"notes": ["In 10²¹ V/m², Vzz comes out as −3.8 (asymmetry 0.65) at Pd. That isn't given as a value, since it's what is left of large parts that cancel, on which our codes have disagreed.", "Among the atoms of As, Vzz lies along 2 different directions.", "By Löwdin's projections, As's p orbital along the axis of Vzz holds 1.52 electrons, and the two across it 1.43 each on average. These counts move charge from anions to cations, so they compare only between sites with like neighbours, and to about 0.03 electron. In our tests an imbalance of under 0.2 electron followed the gradient poorly.", "At Mg and Ni, a coarser mesh of k-points may change the gradient by up to a quarter, or by 0.04 × 10²¹ V/m² where it is small.", "Where the asymmetry is near 1, Vzz's sign and axis say little."]}, "run_times": {"this_property": ["Our DFT code, r²SCAN single point with electric field gradients (12 atoms, 972 k-points): 20 s on 16 vCPUs (AMD EPYC).", "Our DFT code, r²SCAN single point with electric field gradients (12 atoms, 432 k-points): 22 s on 4 vCPUs (AMD EPYC).", "Our DFT code, r²SCAN single point (12 atoms, 432 k-points): 49 s on 4 vCPUs (AMD EPYC).", "Together these used 10 vCPU-minutes."]}}